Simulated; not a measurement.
{"formula": "RaGd2PtO5", "space_group": "P4/mbm", "property": "relaxed structure and formation energy", "method": {"name": "r²SCAN", "program": "dft", "known_error": "On oxides and halides in our tests, it missed measured formation enthalpies by 0.07 eV per atom and volumes by 1% on average."}, "notes": ["DFT took every step of the relaxation. No distortion of lower symmetry was looked for, except any that an order of spins or orbitals brings, so the crystal may be unstable against one.", "The values with spin–orbit coupling rest on a further run, with no atom moved and the spins started along c. All the others leave it out.", "The hull is built from a list of measured and predicted phases of these elements, in the same method. Most of those were relaxed by a learned potential and then loosely by DFT, which in a few left the potential's cell as it was.", "In our tests the cohesive energies of 22 transition metals missed by 0.4 eV per atom on average, and a compound carries its elements' errors in proportion.", "A label such as O1 counts that element's sites, in the structure's order.", "The formation energy is relative to bcc Ra, ferromagnetic hcp Gd, fcc Pt and O₂ molecules.", "Our list of phases has no other structure of this formula, so none was compared.", "Nearly all the compounds of Ra from which the hull is built are copies of like elements' compounds, so a missing competing phase is likelier than usual.", "Radium has no stable isotope, so this crystal is radioactive.", "The gap in r²SCAN is typically 20 to 30% too narrow, by our tests.", "With spin–orbit coupling a gap in r²SCAN is usually too narrow, so it needn't be nearer the real one than the gap without.", "r²SCAN can choose the wrong magnetic order, or give one to a crystal that really has none."], "values": {"formation_energy_eV_per_atom": -2.857, "energy_above_hull_meV_per_atom": 0, "cohesive_energy_eV_per_atom": 6.12, "band_gap_eV": 2.95, "gap_is_direct": false, "least_direct_gap_eV": 2.99, "density_g_per_cm3": 10.25, "volume_Å3_per_atom": 14.69, "magnetic_order": "antiferromagnetic", "kind_of_order_is_decided_in_this_method": true, "net_moment_μB_per_formula_unit": 0.0, "formation_energy_with_spin_orbit_eV_per_atom": -2.854, "band_gap_with_spin_orbit_eV": 2.82, "dimensions_of_bonding": 3, "is_polar": false, "nearest_neighbours_Å": {"Pt–O": 2.02, "Gd–O": 2.27, "Ra–O": 2.97}, "neighbours": {"Ra": "10 O (2 at 2.97 and 8 at 3.01 Å)", "Gd": "8 O (2 at 2.27, 2 at 2.46 and 4 at 2.54 Å)", "Pt": "4 O at 2.02 Å [PtO₄ square, angles 80 to 100°]", "O1": "4 Gd at 2.46 Å and 2 Ra at 2.97 Å", "O2": "1 Pt at 2.02 Å, 3 Gd (1 at 2.27 and 2 at 2.54 Å) and 2 Ra at 3.01 Å"}, "shortest_distances_of_other_pairs_Å": {"Gd–Gd": 3.29, "Ra–Pt": 3.34, "Gd–Pt": 3.4, "Ra–Gd": 3.86}, "lowest_mixture_of_other_formulas": [{"formula": "Ra2GdPtO6", "space_group": "Fm-3m", "share_of_atoms": 0.444, "formation_energy_eV_per_atom": -2.401, "structure_is_by_analogy": true}, {"formula": "Gd2O3", "space_group": "Ia-3", "share_of_atoms": 0.333, "formation_energy_eV_per_atom": -3.722, "structure_is_from": "the Materials Project"}, {"formula": "RaGd2O4", "space_group": "Pnma", "share_of_atoms": 0.156, "formation_energy_eV_per_atom": -3.405, "structure_is_by_analogy": true}, {"formula": "Pt", "share_of_atoms": 0.067}], "energy_above_that_mixture_meV_per_atom": -20}, "structure": {"cell": {"a": 6.67, "c": 5.941}, "sites": [["Ra", "2a", 0, 0, 0], ["Gd", "4h", 0.1746, 0.6746, 0.5], ["Pt", "2d", 0, 0.5, 0], ["O", "2b", 0, 0, 0.5], ["O", "8k", 0.3621, 0.8621, 0.26]], "relaxed_in": "r²SCAN", "before_relaxation": {"source": "a guess, made by putting other elements into another crystal's structure, with its cell estimated from like compounds, by learned potentials and a fit to DFT's volumes", "space_group": "P4/mbm", "cell": {"a": 6.699, "c": 5.958}, "sites": [["Ra", "2a", 0, 0, 0], ["Gd", "4h", 0.1743, 0.6743, 0.5], ["Pt", "2d", 0, 0.5, 0], ["O", "2b", 0, 0, 0.5], ["O", "8k", 0.3596, 0.8596, 0.2575]]}}, "notes_on_the_results": {"notes": ["Through its 10 O, Ra shares faces with 8 Gd, edges with 4 Ra and 4 Pt, and corners with 2 Ra and 8 Gd. Through its 8 O, Gd shares faces with 4 Ra and 5 Gd, edges with 2 Pt, and corners with 4 Ra, 2 Gd and 2 Pt. Through its 4 O, Pt shares edges with 4 Ra and 4 Gd, and corners with 4 Gd.", "The relaxed crystal is itself among the listed phases, one built by analogy with a form of BaGd₂PtO₅.", "The band gap is indirect, from Z to a point near k = (0.28, 0.25, 0.5). The least direct gap lies at a point near k = (0.26, 0.22, 0.5). Here k is in the reciprocal axes of the conventional cell."]}, "run_times": {"relaxation_and_ground_state": ["r²SCAN single point, 14 runs (spin-polarised): from 42 s (36 atoms, 18 k-points, light settings) to 1.9 min (18 atoms, 144 k-points) on 4 vCPUs, summing to 16 min.", "r²SCAN single point, 2 runs (18 atoms, 144 k-points, spin-polarised): 49 s to 3.0 min each on 16 vCPUs (Intel Xeon).", "r²SCAN relaxation (18 atoms, 36 k-points, spin-polarised, 8 steps): 1.8 min on 16 vCPUs (Intel Xeon).", "r²SCAN single point with band energies, 4 runs (18 atoms, spin-polarised): from 42 s (36 k-points, bands at 16 k-points) to 98 s (144 k-points, bands at 40 k-points) on 16 vCPUs (Intel Xeon), summing to 4.8 min.", "r²SCAN+SOC single point with band energies, 2 runs (18 atoms, 36 k-points): 2.4 min (bands at 16 k-points) and 13 min (with a search for the band edges over many further k-points) on 16 vCPUs (Intel Xeon).", "Together these used 7.8 vCPU-hours."]}}